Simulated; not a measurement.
{"material": "amorphous SiO₂/largely crystalline HfO₂ with an oxide layer of 50% In and 50% Li", "family": "dipole layers between amorphous silica and largely crystalline hafnia", "design": {"dopant": "Li", "codopant": "In", "share": 50}, "added_cations_1e14_per_cm2": {"In": 3.63, "Li": 3.63}, "method": "Learned potentials made this structure. NEP89 quenched the two films, and PET-MAD relaxed them, and then, with every mass set to 25 u, melted the middle of the stack at 5000 K, held it at 3200 K for 4.5 ps, cooled it to 1400 K in 9 ps and then to 100 K, and relaxed it. r²SCAN at 500 eV (PAW, Γ point, dipole correction) then relaxed it for up to 12 steps, towards 0.12 eV/Å. Atoms tagged 0 stayed where the potentials put them, and those tagged 2 moved as one body. The undoped stacks' and crystalline oxides' values were calculated beforehand in the DFT code, with the same PAW files. A threshold shift is the vacuum step of a blank, which is the same stack with a layer of HfO₂, less this stack's.", "check_against_measurements": "This method missed its check: for six elements, differences between mean shifts were 0.32 V off, where 0.25 was allowed and predicting no change gives 0.44. That supports a large change's direction, and not its size. The other quantities are unchecked. No measured shift was compared for In. No measured shift was compared for Li.", "limits": "There is no silicon channel, gate metal or fixed charge, and the layer was put at the interface by hand. The potentials have no explicit long-range electrostatics. PET-MAD's energies favour large dipoles more than r²SCAN's do, so it probably exaggerates differences between layers. The slab's free faces can set its gap. The melt's height is fixed by an assumed volume for each oxide, which the added thickness mostly repeats.", "note": "This is one small glass. Its step scatters from glass to glass by 0.6 to 1.2 V, depending on the layer, so only the mean of many is a prediction. A state's shares are as the DFT code divides it among the atoms, and another division would give other shares.", "zero_of_the_shifts": "The blank only adds HfO₂ to HfO₂, which should shift nothing, yet its vacuum step lies 0.26 ± 0.05 V from that of the stack with no layer, for an unknown cause. So the zero of these shifts is unsure by about that much, and those from the blank were mostly more negative than the measured ones.", "threshold_shift_of_all_cells_V": {"mean": -0.662, "standard_error": 0.074, "cells": 127, "mean_from_the_stack_with_no_layer": -0.394}, "r2SCAN": {"vacuum_step_hafnia_less_silica_eV": -0.809, "slab_gap_eV": 3.108, "highest_filled_state_shares": {"Si": 0.0, "O": 0.96, "Hf": 0.02, "In": 0.01, "Li": 0.01}, "lowest_empty_state_shares": {"Si": 0.03, "O": 0.54, "Hf": 0.04, "In": 0.37, "Li": 0.02}, "threshold_shift_V": -0.595, "largest_force_left_eV_per_angstrom": 0.063, "dopants": {"In": {"effective_coordination_number": 4.03, "oxygen_bond_angstrom": 2.077, "share_of_its_oxygens_on_Si": 0.27, "share_of_its_oxygens_on_Hf": 0.67}, "Li": {"effective_coordination_number": 3.12, "oxygen_bond_angstrom": 1.974, "share_of_its_oxygens_on_Si": 0.33, "share_of_its_oxygens_on_Hf": 0.58}}, "Si_O_Si_bridges": 45, "oxygens_on_one_Si": 6, "O_O_bonds": 0}, "structure_from_the_learned_potentials": {"cell_angstrom": [10.5, 10.5, 28.0], "elements": "Si O Si O O Si Si O Si O O O O Si O Si O O O O Si O Si O O Si Si Si O O O O Si O O Si O O O Si O O O Si O Si O O O O O O O Si Si O O O O O O O Si Si Si O Si O O Si O O O Hf O O O Hf Hf O Hf O O O O O O O O O O Hf O O O Hf O O O Hf O O O O O Hf O O O Hf O Hf O Hf Hf O Hf O O O O O Hf Hf O Hf Hf O O O Hf O Hf Hf O O Hf O O O Hf O Hf Hf In O O In O Li O In O Li O In O O Li Li", "tags": "0000110001101111111110100001111010101101010011010100110011100000000011001221112122121221222111111121221122212212212212111222111122122112212221111111111111111111", "positions_angstrom": [[4.75, 7.036, 8.539], [2.42, 5.132, 5.793], [0.911, 1.338, 6.058], [9.968, 1.146, 5.289], [8.099, 0.482, 11.864], [7.292, 5.627, 9.214], [4.015, 5.354, 6.171], [6.361, 6.863, 8.749], [9.177, 10.267, 5.722], [10.04, 7.55, 9.379], [5.44, 1.014, 11.726], [8.077, 5.046, 7.892], [2.046, 4.407, 12.256], [4.092, 0.822, 10.866], [6.332, 4.569, 9.999], [9.437, 7.16, 10.816], [3.194, 4.365, 9.971], [10.412, 6.263, 11.818], [4.462, 0.907, 9.29], [1.849, 8.797, 9.653], [1.837, 4.796, 9.2], [4.184, 5.686, 7.78], [3.031, 8.419, 10.722], [8.884, 2.545, 8.004], [4.571, 6.675, 5.383], [6.017, 2.934, 6.146], [1.333, 4.062, 6.387], [6.948, 1.443, 11.293], [2.554, 7.556, 11.986], [8.248, 6.165, 10.406], [3.505, 9.881, 11.249], [9.097, 10.41, 7.362], [10.339, 3.243, 14.143], [2.568, 8.235, 5.402], [2.982, 2.001, 11.317], [8.727, 3.839, 7.03], [9.043, 8.64, 11.376], [7.005, 1.259, 9.666], [7.56, 3.459, 5.941], [0.475, 4.717, 11.735], [10.188, 4.301, 6.393], [6.474, 3.799, 14.749], [1.618, 2.688, 5.552], [0.97, 7.788, 8.755], [1.763, 6.361, 8.852], [9.424, 10.26, 11.235], [4.386, 8.223, 7.479], [0.148, 10.496, 12.254], [6.209, 0.022, 7.398], [9.75, 0.507, 9.781], [0.701, 8.116, 7.22], [10.209, 9.089, 5.202], [0.562, 4.379, 10.141], [3.234, 3.657, 11.409], [6.171, 10.5, 5.768], [0.667, 1.459, 7.658], [6.504, 5.544, 12.533], [7.151, 2.953, 11.815], [4.168, 7.534, 9.962], [5.818, 1.536, 5.306], [7.659, 10.104, 5.192], [1.819, 3.884, 7.908], [4.148, 8.184, 5.856], [5.887, 1.155, 8.507], [1.2, 8.951, 5.916], [4.926, 4.071, 5.753], [9.696, 1.158, 8.248], [5.078, 9.391, 5.266], [10.087, 3.634, 12.53], [6.227, 4.284, 11.611], [1.77, 10.483, 5.928], [5.759, 2.565, 7.716], [4.106, 9.61, 17.286], [4.346, 2.586, 22.384], [0.346, 9.59, 20.796], [6.859, 4.309, 19.188], [4.442, 4.24, 18.189], [5.621, 9.744, 18.679], [7.012, 7.836, 21.281], [9.645, 7.869, 18.575], [4.349, 6.085, 22.383], [3.203, 0.837, 22.806], [9.556, 0.568, 18.658], [5.645, 7.835, 22.753], [8.998, 3.084, 14.982], [0.348, 6.088, 20.795], [5.596, 9.589, 20.797], [6.555, 5.598, 16.743], [0.393, 4.336, 22.75], [8.122, 2.586, 20.992], [8.124, 6.086, 20.99], [5.454, 2.212, 15.216], [6.396, 7.874, 19.11], [6.848, 0.844, 19.156], [3.357, 8.403, 15.124], [5.722, 5.975, 18.524], [6.738, 9.847, 17.032], [1.564, 0.841, 19.194], [8.452, 4.336, 22.803], [0.302, 6.202, 18.548], [5.594, 2.587, 20.797], [3.204, 7.837, 22.805], [1.358, 2.296, 17.098], [1.72, 7.87, 19.073], [0.343, 2.585, 20.793], [9.598, 2.585, 22.38], [3.202, 4.337, 22.808], [1.382, 6.552, 16.771], [5.644, 4.335, 22.753], [9.601, 9.585, 22.384], [3.628, 1.943, 15.9], [9.597, 6.085, 22.38], [0.396, 0.837, 22.752], [8.098, 4.2, 16.389], [1.761, 4.336, 21.28], [2.874, 9.587, 20.993], [2.748, 0.876, 17.458], [5.597, 6.086, 20.796], [5.903, 0.524, 14.502], [9.124, 0.238, 15.807], [1.062, 4.339, 19.116], [8.455, 0.838, 22.808], [4.348, 9.587, 22.382], [7.011, 0.836, 21.282], [6.273, 7.822, 14.358], [0.234, 9.466, 18.718], [6.322, 5.823, 14.527], [6.545, 2.35, 16.915], [2.872, 2.587, 20.995], [2.875, 6.085, 20.993], [5.544, 2.745, 18.731], [5.644, 0.838, 22.755], [1.761, 0.836, 21.278], [2.717, 8.03, 17.06], [8.354, 5.827, 14.846], [8.123, 9.587, 20.999], [1.763, 7.836, 21.279], [4.299, 1.128, 18.721], [8.454, 7.834, 22.807], [0.395, 7.838, 22.751], [7.01, 4.336, 21.279], [8.944, 2.816, 17.706], [8.126, 0.882, 17.293], [0.203, 2.515, 18.647], [3.386, 6.954, 13.672], [10.154, 8.199, 14.484], [0.75, 1.866, 14.146], [10.336, 6.305, 15.31], [4.247, 5.546, 14.757], [8.265, 7.9, 14.181], [1.464, 9.744, 17.068], [5.388, 9.288, 15.416], [0.75, 4.474, 14.731], [3.657, 5.173, 16.687], [9.547, 5.371, 17.218], [10.415, 10.26, 14.366], [4.13, 6.835, 17.676], [4.692, 3.822, 12.029], [1.23, 1.501, 12.313], [1.946, 2.872, 15.44]]}, "structure_after_r2SCAN": {"cell_angstrom": [10.5, 10.5, 28.0], "elements": "Si O Si O O Si Si O Si O O O O Si O Si O O O O Si O Si O O Si Si Si O O O O Si O O Si O O O Si O O O Si O Si O O O O O O O Si Si O O O O O O O Si Si Si O Si O O Si O O O Hf O O O Hf Hf O Hf O O O O O O O O O O Hf O O O Hf O O O Hf O O O O O Hf O O O Hf O Hf O Hf Hf O Hf O O O O O Hf Hf O Hf Hf O O O Hf O Hf Hf O O Hf O O O Hf O Hf Hf In O O In O Li O In O Li O In O O Li Li", "tags": "0000110001101111111110100001111010101101010011010100110011100000000011001221112122121221222111111121221122212212212212111222111122122112212221111111111111111111", "positions_angstrom": [[4.75, 7.036, 8.539], [2.42, 5.132, 5.793], [0.911, 1.338, 6.058], [9.968, 1.146, 5.289], [8.094, 0.532, 11.861], [7.306, 5.641, 9.218], [4.015, 5.354, 6.171], [6.361, 6.863, 8.749], [9.177, 10.267, 5.722], [10.046, 7.545, 9.375], [5.432, 1.048, 11.7], [8.077, 5.046, 7.892], [2.035, 4.398, 12.23], [4.087, 0.846, 10.845], [6.345, 4.576, 9.991], [9.441, 7.209, 10.824], [3.21, 4.397, 9.962], [10.423, 6.314, 11.819], [4.455, 0.901, 9.266], [1.852, 8.836, 9.601], [1.85, 4.816, 9.19], [4.184, 5.686, 7.78], [3.018, 8.457, 10.68], [8.884, 2.545, 8.004], [4.571, 6.675, 5.383], [6.017, 2.934, 6.146], [1.333, 4.062, 6.387], [6.942, 1.491, 11.297], [2.495, 7.6, 11.93], [8.26, 6.202, 10.399], [3.509, 9.902, 11.231], [9.097, 10.41, 7.362], [10.325, 3.417, 14.124], [2.568, 8.235, 5.402], [2.992, 2.036, 11.287], [8.727, 3.839, 7.03], [9.103, 8.705, 11.361], [6.999, 1.298, 9.667], [7.56, 3.459, 5.941], [0.48, 4.77, 11.718], [10.188, 4.301, 6.393], [6.545, 4.176, 14.702], [1.618, 2.688, 5.552], [0.97, 7.788, 8.755], [1.786, 6.378, 8.832], [9.445, 10.33, 11.262], [4.386, 8.223, 7.479], [0.154, 10.638, 12.276], [6.209, 0.022, 7.398], [9.753, 0.546, 9.784], [0.701, 8.116, 7.22], [10.209, 9.089, 5.202], [0.567, 4.431, 10.125], [3.247, 3.685, 11.398], [6.171, 10.5, 5.768], [0.667, 1.459, 7.658], [6.462, 5.687, 12.438], [7.13, 3.006, 11.841], [4.159, 7.548, 9.952], [5.818, 1.536, 5.306], [7.659, 10.104, 5.192], [1.819, 3.884, 7.908], [4.148, 8.184, 5.856], [5.887, 1.155, 8.507], [1.2, 8.951, 5.916], [4.926, 4.071, 5.753], [9.696, 1.158, 8.248], [5.078, 9.391, 5.266], [10.06, 3.698, 12.491], [6.223, 4.352, 11.61], [1.77, 10.483, 5.928], [5.759, 2.565, 7.716], [4.072, 10.016, 17.186], [4.36, 2.997, 22.255], [0.36, 10.0, 20.667], [6.881, 4.713, 19.045], [4.448, 4.668, 18.097], [5.616, 10.155, 18.559], [7.026, 8.247, 21.152], [9.704, 8.246, 18.419], [4.363, 6.496, 22.254], [3.217, 1.248, 22.677], [9.558, 0.948, 18.522], [5.659, 8.245, 22.625], [8.998, 3.343, 14.987], [0.362, 6.499, 20.667], [5.611, 9.999, 20.668], [6.594, 5.998, 16.637], [0.407, 4.747, 22.622], [8.136, 2.997, 20.864], [8.139, 6.497, 20.862], [5.453, 2.615, 15.087], [6.419, 8.289, 18.988], [6.855, 1.238, 19.027], [3.355, 8.815, 14.987], [5.749, 6.397, 18.4], [6.714, 10.241, 16.911], [1.572, 1.232, 19.056], [8.467, 4.747, 22.675], [0.361, 6.58, 18.416], [5.608, 2.998, 20.668], [3.219, 8.248, 22.676], [1.346, 2.7, 16.976], [1.763, 8.287, 18.914], [0.357, 2.996, 20.664], [9.612, 2.996, 22.251], [3.216, 4.748, 22.68], [1.502, 6.829, 16.641], [5.658, 4.746, 22.624], [9.615, 9.996, 22.255], [3.64, 2.359, 15.796], [9.611, 6.496, 22.252], [0.41, 1.248, 22.624], [8.094, 4.568, 16.335], [1.775, 4.747, 21.151], [2.889, 9.998, 20.865], [2.75, 1.282, 17.332], [5.611, 6.496, 20.667], [5.904, 0.92, 14.408], [9.086, 0.473, 15.716], [1.098, 4.732, 19.003], [8.469, 1.249, 22.679], [4.362, 9.997, 22.254], [7.025, 1.247, 21.153], [6.324, 8.177, 14.322], [0.241, 9.87, 18.58], [6.372, 6.174, 14.403], [6.53, 2.723, 16.801], [2.886, 2.998, 20.866], [2.889, 6.496, 20.865], [5.544, 3.16, 18.609], [5.659, 1.249, 22.626], [1.775, 1.246, 21.15], [2.719, 8.422, 16.949], [8.394, 6.171, 14.768], [8.137, 9.998, 20.871], [1.777, 8.247, 21.15], [4.299, 1.545, 18.592], [8.468, 8.244, 22.678], [0.409, 8.248, 22.623], [7.024, 4.747, 21.15], [8.93, 3.195, 17.649], [8.126, 1.267, 17.165], [0.21, 2.913, 18.531], [3.363, 7.262, 13.665], [10.263, 8.465, 14.551], [0.768, 2.062, 14.149], [10.419, 6.521, 15.189], [4.297, 5.874, 14.708], [8.309, 8.297, 14.59], [1.439, 10.155, 16.882], [5.384, 9.673, 15.297], [0.756, 4.685, 14.603], [3.621, 5.596, 16.63], [9.612, 5.717, 17.112], [10.546, 10.495, 14.438], [4.185, 7.276, 17.516], [4.693, 3.866, 12.05], [1.158, 1.692, 12.275], [1.994, 3.269, 15.332]]}, "run_times": ["melt and quench of 2 cells with the learned potential PET-MAD, 64 runs (160 atoms): 4,083 to 8,524 s each on 4 vCPUs (AMD EPYC).", "r²SCAN relaxation, 127 runs (160 atoms): 105 to 904 s each on 16 vCPUs (AMD EPYC, Intel Xeon).", "HSE06 single point, 4 runs (160 atoms): 442 to 1,433 s each on 16 vCPUs (AMD EPYC, Intel Xeon)."]}